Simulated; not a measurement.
{"material": "monolayer HfS₂ on Ti₃C₂Cl₂", "family": "contacts to monolayer semiconductors", "design": {"channel": "HfS2", "contact": "Ti3C2Cl2", "face": null}, "system": "monolayer HfS₂ on Ti₃C₂Cl₂", "channel": "HfS₂", "contact": "Ti₃C₂Cl₂", "contact_structure": "chlorine-ended MXene", "contact_face": "(0001)", "method": "One unstrained sheet on a slab of the contact, relaxed in r²SCAN+rVV10 by our DFT code, with 0.1 eV of Gaussian smearing, from a structure that the learned potential PET-MAD had chosen and relaxed. The free sheet's HSE06 band edges, with spin–orbit shifts from r²SCAN in VASP, are placed by the electrostatic potential at the sheet's innermost atoms. The values are the cells' weighted mean.", "check_against_measurements": {"summary": "Against published spectra of 18 monolayers on clean conductors (such as those of Bruix et al.), hole barriers were 0.20 eV off (root mean square, and 0.64 at worst), and the change from one channel to another 0.13 eV off, while three monolayer transistors' electron barriers (Xing et al. and Liu et al.) were 0.16 to 0.63 eV under the calculated ones. The change from one contact to another is much less sure: in those spectra it was 0.23 eV off, no better than predicting no change (0.20), and in devices, mostly of thicker flakes that were calculated as one sheet, it was 0.34 eV off against 0.42, a gain that rests on one laboratory's series, with only 5 of 14 large calculated changes measured at half their size or more. One more measured contact gave no result, as its relaxation didn't settle. A later comparison, with one spectrum each of MoSSe, WSSe, PtTe₂, phosphorene, arsenene and PbI₂ (such as that of Sakano et al.), was worse: their hole barriers were 0.38 eV off (0.73 for phosphorene), and a change of channel 0.41 eV, against 0.73 for predicting none. Beyond those, only the dichalcogenides of Mo and W, PtSe₂, InSe and GaSe were compared. The other properties, the metallic compounds and most of the other contacts weren't.", "properties": {"electron barrier": {"bar": "missed, with an error of 0.23 eV in a change of contact in spectra, against 0.20 for predicting no change, though it met the bar in devices and, over all the spectra, for a change of channel", "least_change_taken_as_resolved": "0.45 eV"}, "hole barrier": {"bar": "missed, with an error of 0.23 eV in a change of contact in spectra, against 0.20 for predicting no change, though it met the bar in devices and, over all the spectra, for a change of channel", "least_change_taken_as_resolved": "0.45 eV"}}, "failed": {"a barrier's change between two contacts, against spectra": "an error in a change of 0.23 eV, against a bar of 0.40 and 0.20 for predicting no change, though it beat that against devices"}}, "limits": "This is an ideal, clean and static contact to an undoped sheet, unlike a metal that is evaporated straight onto one. The free sheet's edges are moved rigidly, which leaves out the contact's screening of the gap and the mixing of their states. Barriers read from transistors can be far lower. Only pure Fe, Co and Ni have spin, and no charge density wave is looked for, though a contact's free top layer can relax into one. The sheet can shift one thin slab's work function by up to about 0.3 eV.", "definitions": "The electron barrier is the sheet's conduction edge less the Fermi level, and the hole barrier the Fermi level less its valence edge. The spacing is between the two facing planes of atoms. The work of separation parts the two without letting either relax.", "free_sheet": {"structure": "1T", "lattice_A": [3.633, 3.633], "ionisation_energy_eV": 6.946, "electron_affinity_eV": 4.893}, "values": {"electron_barrier_eV": 0.252, "hole_barrier_eV": 1.801, "work_function_of_slab_underside_eV": 4.523, "vacuum_level_change_on_adding_sheet_eV": 0.614, "rigid_work_of_separation_J_per_m2": 0.244, "spacing_between_outer_planes_A": 3.32}, "cells": [{"contact_thickness": "1 layer", "contact_strains": [-0.0084, -0.0084], "area_A2": 34.3, "weight": 0.538, "values": {"electron_barrier_eV": 0.252, "hole_barrier_eV": 1.801, "work_function_of_slab_underside_eV": 4.464, "vacuum_level_change_on_adding_sheet_eV": 0.673, "rigid_work_of_separation_J_per_m2": 0.249, "spacing_between_outer_planes_A": 3.318}, "largest_force_eV_per_A": 0.008, "structure_from_learned_potential": {"cell_A": [[0.0, 6.293, 0.0], [-5.45, -3.146, 0.0], [0.0, 0.0, 28.273]], "symbols": ["Hf", "S", "S", "Hf", "S", "S", "Hf", "S", "S", "Cl", "Cl", "Cl", "Cl", "Ti", "Ti", "Ti", "Ti", "C", "C", "C", "C", "Ti", "Ti", "Ti", "Ti", "C", "C", "C", "C", "Ti", "Ti", "Ti", "Ti", "Cl", "Cl", "Cl", "Cl"], "positions_A": [[-5.468, 0.54, 19.85], [-5.468, 2.645, 21.273], [-3.657, 1.589, 18.405], [-1.834, 0.541, 19.839], [-1.838, 2.64, 21.272], [-0.018, 1.594, 18.399], [-3.652, 3.688, 19.838], [-3.648, 5.786, 21.272], [-1.828, 4.736, 18.404], [-0.001, 3.151, 15.074], [-2.718, 1.573, 15.066], [-0.001, -0.005, 15.075], [-2.735, -1.573, 15.066], [-4.541, 1.575, 13.371], [-1.816, 3.148, 13.369], [-4.544, -1.572, 13.37], [-1.816, 0.001, 13.369], [-3.634, -0.0, 12.317], [-0.909, 1.573, 12.316], [-3.634, 3.146, 12.316], [-0.908, 4.72, 12.316], [-0.001, 3.147, 11.038], [-2.725, 1.574, 11.038], [-0.001, 0.001, 11.038], [-2.726, -1.572, 11.038], [-4.542, 1.573, 9.76], [-1.817, 3.146, 9.76], [-4.542, -1.573, 9.76], [-1.817, 0.0, 9.76], [-3.633, 0.0, 8.706], [-0.908, 1.573, 8.706], [-3.633, 3.146, 8.706], [-0.908, 4.72, 8.706], [0.0, 3.146, 7.0], [-2.725, 1.573, 7.0], [0.0, 0.0, 7.0], [-2.725, -1.573, 7.0]]}, "structure_after_dft": {"cell_A": [[0.0, 6.293, 0.0], [-5.45, -3.146, 0.0], [0.0, 0.0, 28.273]], "symbols": ["Hf", "S", "S", "Hf", "S", "S", "Hf", "S", "S", "Cl", "Cl", "Cl", "Cl", "Ti", "Ti", "Ti", "Ti", "C", "C", "C", "C", "Ti", "Ti", "Ti", "Ti", "C", "C", "C", "C", "Ti", "Ti", "Ti", "Ti", "Cl", "Cl", "Cl", "Cl"], "positions_A": [[-5.466, 0.542, 19.816], [-5.466, 2.644, 21.245], [-3.655, 1.591, 18.37], [-1.832, 0.543, 19.805], [-1.835, 2.639, 21.244], [-0.016, 1.593, 18.364], [-3.65, 3.689, 19.805], [-3.647, 5.785, 21.244], [-1.826, 4.737, 18.37], [0.0, 3.151, 15.054], [-2.718, 1.574, 15.044], [0.0, -0.004, 15.056], [-2.732, -1.573, 15.044], [-4.541, 1.574, 13.348], [-1.816, 3.147, 13.347], [-4.543, -1.573, 13.348], [-1.816, -0.0, 13.347], [-3.633, 0.0, 12.317], [-0.908, 1.574, 12.316], [-3.633, 3.147, 12.316], [-0.907, 4.72, 12.316], [0.0, 3.147, 11.045], [-2.725, 1.573, 11.045], [0.0, 0.0, 11.045], [-2.725, -1.573, 11.045], [-4.542, 1.573, 9.772], [-1.817, 3.146, 9.772], [-4.542, -1.573, 9.772], [-1.817, 0.0, 9.772], [-3.633, 0.0, 8.744], [-0.908, 1.573, 8.744], [-3.633, 3.146, 8.744], [-0.908, 4.72, 8.744], [0.0, 3.146, 7.035], [-2.725, 1.573, 7.035], [0.0, 0.0, 7.035], [-2.725, -1.573, 7.035]]}}, {"contact_thickness": "1 layer", "contact_strains": [0.0098, 0.0098], "area_A2": 80.02, "weight": 0.462, "values": {"electron_barrier_eV": 0.251, "hole_barrier_eV": 1.802, "work_function_of_slab_underside_eV": 4.593, "vacuum_level_change_on_adding_sheet_eV": 0.545, "rigid_work_of_separation_J_per_m2": 0.239, "spacing_between_outer_planes_A": 3.321}, "largest_force_eV_per_A": 0.004, "structure_from_learned_potential": {"cell_A": [[-1.817, 9.439, 0.0], [-7.266, -6.293, 0.0], [0.0, 0.0, 28.188]], "symbols": ["Hf", "S", "S", "Hf", "S", "S", "Hf", "S", "S", "Hf", "S", "S", "Hf", "S", "S", "Hf", "S", "S", "Hf", "S", "S", "Cl", "Cl", "Cl", "Cl", "Cl", "Cl", "Cl", "Cl", "Cl", "Ti", "Ti", "Ti", "Ti", "Ti", "Ti", "Ti", "Ti", "Ti", "C", "C", "C", "C", "C", "C", "C", "C", "C", "Ti", "Ti", "Ti", "Ti", "Ti", "Ti", "Ti", "Ti", "Ti", "C", "C", "C", "C", "C", "C", "C", "C", "C", "Ti", "Ti", "Ti", "Ti", "Ti", "Ti", "Ti", "Ti", "Ti", "Cl", "Cl", "Cl", "Cl", "Cl", "Cl", "Cl", "Cl", "Cl"], "positions_A": [[-11.373, -0.894, 19.755], [-11.373, 1.208, 21.184], [-9.559, 0.157, 18.316], [-13.188, 2.254, 19.753], [-13.189, 4.352, 21.187], [-11.368, 3.302, 18.315], [-9.555, 2.254, 19.756], [-9.554, 4.353, 21.187], [-7.735, 3.304, 18.314], [-11.372, 5.399, 19.758], [-11.373, 7.501, 21.186], [-9.554, 6.452, 18.326], [-5.923, 2.254, 19.757], [-5.922, 4.355, 21.188], [-4.106, 3.298, 18.318], [-7.738, 5.401, 19.757], [-7.737, 7.503, 21.185], [-5.921, 6.451, 18.313], [-9.556, 8.548, 19.757], [-9.556, 10.648, 21.188], [-7.741, 9.601, 18.314], [-1.204, 6.292, 14.972], [-3.63, 4.205, 14.971], [-0.611, 3.143, 14.959], [-6.056, 2.099, 14.978], [-3.035, 1.055, 14.973], [-0.008, -0.0, 14.975], [-5.45, -1.056, 14.975], [-4.239, 7.343, 14.978], [-6.666, 5.24, 14.976], [-7.872, 1.749, 13.29], [-3.027, 5.946, 13.289], [-7.265, -1.397, 13.286], [-5.451, 3.847, 13.29], [-2.425, 2.798, 13.285], [-6.661, -4.546, 13.286], [-4.846, 0.7, 13.29], [-1.818, -0.348, 13.29], [-4.239, -2.448, 13.29], [-6.662, 0.35, 12.255], [-1.818, 4.545, 12.254], [-6.056, -2.798, 12.255], [-4.241, 2.447, 12.255], [-1.213, 1.397, 12.255], [-7.267, 3.495, 12.255], [-3.635, -0.7, 12.256], [-2.423, 7.692, 12.256], [-4.845, 5.593, 12.256], [-1.212, 6.294, 10.989], [-3.635, 4.197, 10.989], [-0.607, 3.147, 10.988], [-6.057, 2.098, 10.99], [-3.029, 1.049, 10.989], [-0.002, 0.0, 10.989], [-5.45, -1.048, 10.99], [-4.24, 7.343, 10.99], [-6.662, 5.245, 10.989], [-7.872, 1.748, 9.723], [-3.028, 5.943, 9.723], [-7.266, -1.398, 9.723], [-5.45, 3.846, 9.723], [-2.422, 2.797, 9.723], [-6.661, -4.545, 9.723], [-4.844, 0.699, 9.723], [-1.817, -0.35, 9.723], [-4.239, -2.447, 9.723], [-6.661, 0.35, 8.69], [-1.817, 4.545, 8.69], [-6.055, -2.797, 8.69], [-4.239, 2.447, 8.69], [-1.211, 1.398, 8.69], [-7.266, 3.496, 8.69], [-3.633, -0.699, 8.69], [-2.422, 7.691, 8.69], [-4.844, 5.594, 8.69], [-1.211, 6.293, 7.0], [-3.633, 4.195, 7.0], [-0.606, 3.146, 7.0], [-6.055, 2.098, 7.0], [-3.028, 1.049, 7.0], [0.0, 0.0, 7.0], [-5.45, -1.049, 7.0], [-4.239, 7.342, 7.0], [-6.661, 5.244, 7.0]]}, "structure_after_dft": {"cell_A": [[-1.817, 9.439, 0.0], [-7.266, -6.293, 0.0], [0.0, 0.0, 28.188]], "symbols": ["Hf", "S", "S", "Hf", "S", "S", "Hf", "S", "S", "Hf", "S", "S", "Hf", "S", "S", "Hf", "S", "S", "Hf", "S", "S", "Cl", "Cl", "Cl", "Cl", "Cl", "Cl", "Cl", "Cl", "Cl", "Ti", "Ti", "Ti", "Ti", "Ti", "Ti", "Ti", "Ti", "Ti", "C", "C", "C", "C", "C", "C", "C", "C", "C", "Ti", "Ti", "Ti", "Ti", "Ti", "Ti", "Ti", "Ti", "Ti", "C", "C", "C", "C", "C", "C", "C", "C", "C", "Ti", "Ti", "Ti", "Ti", "Ti", "Ti", "Ti", "Ti", "Ti", "Cl", "Cl", "Cl", "Cl", "Cl", "Cl", "Cl", "Cl", "Cl"], "positions_A": [[-11.371, -0.89, 19.719], [-11.372, 1.207, 21.154], [-9.556, 0.157, 18.282], [-13.187, 2.256, 19.715], [-13.186, 4.35, 21.16], [-11.365, 3.305, 18.28], [-9.553, 2.256, 19.72], [-9.552, 4.351, 21.16], [-7.732, 3.307, 18.282], [-11.371, 5.401, 19.728], [-11.374, 7.502, 21.16], [-9.553, 6.454, 18.297], [-5.921, 2.256, 19.728], [-5.919, 4.356, 21.161], [-4.105, 3.298, 18.286], [-7.735, 5.402, 19.726], [-7.733, 7.503, 21.159], [-5.921, 6.452, 18.277], [-9.554, 8.551, 19.728], [-9.556, 10.648, 21.162], [-7.742, 9.602, 18.282], [-1.203, 6.291, 14.959], [-3.628, 4.203, 14.958], [-0.608, 3.144, 14.944], [-6.055, 2.099, 14.97], [-3.033, 1.055, 14.961], [-0.007, -0.0, 14.965], [-5.448, -1.056, 14.964], [-4.237, 7.343, 14.972], [-6.664, 5.239, 14.966], [-7.871, 1.748, 13.278], [-3.027, 5.945, 13.277], [-7.265, -1.399, 13.273], [-5.45, 3.846, 13.278], [-2.424, 2.798, 13.272], [-6.661, -4.547, 13.274], [-4.845, 0.699, 13.279], [-1.818, -0.349, 13.279], [-4.238, -2.448, 13.279], [-6.66, 0.351, 12.262], [-1.817, 4.546, 12.259], [-6.054, -2.798, 12.26], [-4.241, 2.447, 12.261], [-1.212, 1.397, 12.26], [-7.266, 3.495, 12.262], [-3.634, -0.7, 12.264], [-2.422, 7.693, 12.263], [-4.844, 5.594, 12.263], [-1.211, 6.294, 10.998], [-3.634, 4.196, 10.998], [-0.605, 3.146, 10.997], [-6.055, 2.098, 10.999], [-3.028, 1.048, 10.998], [-0.0, -0.0, 10.999], [-5.449, -1.049, 10.999], [-4.239, 7.342, 11.0], [-6.66, 5.244, 10.999], [-7.872, 1.748, 9.734], [-3.028, 5.943, 9.734], [-7.266, -1.398, 9.734], [-5.45, 3.846, 9.734], [-2.422, 2.797, 9.734], [-6.661, -4.545, 9.734], [-4.844, 0.699, 9.734], [-1.817, -0.35, 9.734], [-4.239, -2.447, 9.734], [-6.661, 0.35, 8.722], [-1.817, 4.545, 8.722], [-6.055, -2.797, 8.722], [-4.239, 2.447, 8.722], [-1.211, 1.398, 8.722], [-7.266, 3.496, 8.722], [-3.633, -0.699, 8.722], [-2.422, 7.691, 8.722], [-4.844, 5.594, 8.722], [-1.211, 6.293, 7.031], [-3.633, 4.195, 7.031], [-0.606, 3.146, 7.031], [-6.055, 2.098, 7.031], [-3.028, 1.049, 7.031], [0.0, 0.0, 7.031], [-5.45, -1.049, 7.031], [-4.239, 7.342, 7.031], [-6.661, 5.244, 7.031]]}}], "notes_on_the_results": {"notes": ["in the slab's own method the sheet's conduction edge lies at +0.06 eV from the Fermi level, so with 0.1 eV of smearing electrons enter that band and hold the Fermi level there; the electron barrier uses HSE06's edge with its spin–orbit shift, which lies at +0.19 eV from that one"]}, "run_times": ["starting structure from the learned potential PET-MAD, 2 runs (37 to 84 atoms): 23 to 27 s each on 16 vCPUs (AMD EPYC, Intel Xeon).", "r²SCAN+rVV10 relaxation in our DFT code, 2 runs (37 to 84 atoms): 132 to 463 s each on 16 vCPUs (Intel Xeon).", "r²SCAN+rVV10 single point in our DFT code (37 atoms): 67 s on 16 vCPUs (AMD EPYC).", "r²SCAN+rVV10 single points on the whole and its two parts in our DFT code, 2 runs (37 to 84 atoms): 60 to 269 s each on 16 vCPUs (AMD EPYC).", "r²SCAN+rVV10 single point in our DFT code (84 atoms): 181 s on 60 vCPUs (AMD EPYC)."]}